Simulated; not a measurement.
{"formula": "C30H24Cl2N8O2", "space_group": "P-1", "property": "spin–orbit splittings at the band edges", "method": {"name": "r²SCAN with spin–orbit coupling", "program": "dft", "known_error": "In our tests on 11 semiconductors with no atom heavier than tellurium, r²SCAN's split-off energies were typically 5% under the measured ones (in Carrier and Wei, arXiv:cond-mat/0403409), while its gaps are usually too narrow, and its spin splittings have had only one test against measurement (Sakano et al., arXiv:1205.3005)."}, "notes": ["The bands, and so the gap, were made self-consistent with spin–orbit coupling, with no atom moved.", "The crystal has an inversion, which with time reversal keeps every level twofold, so no band's spins are split.", "Coordinates of k are in the reciprocal axes of the conventional cell.", "The remaining notes are on the crystal's structure and ground state.", "In a crystal of molecules, the gap in r²SCAN+rVV10 was typically 35 to 45% narrower than by G₀W₀ in our tests."], "values": {"r²SCAN_gap_without_the_coupling_eV": 2.82, "r²SCAN_gap_with_the_coupling_eV": 2.82, "valence_top_at": "near k = (0.38, 0.46, 0.54)", "conduction_bottom_at": "zone-boundary point k = (0.5, 0, −0.5)", "valence_spin_splitting_meV": 0, "valence_spin_splitting_coefficient_α_eV_Å": 0, "conduction_spin_splitting_meV": 0, "conduction_spin_splitting_coefficient_α_eV_Å": 0}, "structure": {"cell": {"a": 5.81, "b": 7.243, "c": 16.604, "alpha": 86.05, "beta": 89.55, "gamma": 73.82}, "sites": [["C", "2i", 0.033, 0.0918, 0.155], ["C", "2i", 0.0375, 0.5956, 0.7805], ["C", "2i", 0.081, 0.0772, 0.6717], ["C", "2i", 0.093, 0.7913, 0.0946], ["C", "2i", 0.0815, 0.8395, 0.5999], ["C", "2i", 0.1183, 0.2189, 0.2049], ["C", "2i", 0.1433, 0.0362, 0.4067], ["C", "2i", 0.1412, 0.1544, 0.9352], ["C", "2i", 0.1829, 0.9096, 0.1396], ["C", "2i", 0.2011, 0.8503, 0.8755], ["C", "2i", 0.2866, 0.9734, 0.9198], ["C", "2i", 0.3176, 0.466, 0.4548], ["C", "2i", 0.3453, 0.7206, 0.3475], ["C", "2i", 0.3872, 0.3633, 0.5286], ["C", "2i", 0.4296, 0.6037, 0.4256], ["H", "2i", 0.1298, 0.1713, 0.712], ["H", "2i", 0.1529, 0.7043, 0.573], ["H", "2i", 0.2054, 0.2531, 0.969], ["H", "2i", 0.1767, 0.4389, 0.419], ["H", "2i", 0.303, 0.0409, 0.438], ["H", "2i", 0.288, 0.6342, 0.3047], ["H", "2i", 0.3176, 0.7102, 0.8632], ["H", "2i", 0.2978, 0.2573, 0.5514], ["H", "2i", 0.3653, 0.8624, 0.1627], ["H", "2i", 0.4701, 0.9277, 0.942], ["H", "2i", 0.4871, 0.7741, 0.3198], ["H", "2i", 0.4536, 0.7898, 0.6888], ["O", "2i", 0.3859, 0.2897, 0.2826], ["N", "2i", 0.1406, 0.8862, 0.3608], ["N", "2i", 0.1641, 0.4474, 0.7666], ["N", "2i", 0.2203, 0.9116, 0.6488], ["N", "2i", 0.329, 0.1599, 0.2388], ["Cl", "2i", 0.2808, 0.5679, 0.0735]], "relaxed_in": "r²SCAN+rVV10", "starting_structure": "a measured one from the Crystallography Open Database"}, "ground_state": {"method": "r²SCAN+rVV10", "program": "dft", "energy_above_hull_meV_per_atom": 328, "magnetic_order": "none"}, "notes_on_the_results": {"notes": ["Without the coupling, the valence edge at the zone-boundary point k = (0.5, 0.5, 0.5) has three levels within 206 meV. With it, the second pair of levels there lies 130 meV lower than the first, and the third 206 meV lower. The closest fit to one threefold level has a split-off energy of 3.0 meV. That doesn't count as a value, since unrelated levels can fit so small an energy by chance.", "Without the coupling, the conduction edge isn't a threefold level that lies clear of the other bands, so it gets no split-off energy."]}, "run_times": {"this_property": ["r²SCAN single point, 2 runs (66 atoms): 10 s (16 k-points) and 33 s (60 k-points) on 16 vCPUs (Intel Xeon).", "r²SCAN single point with band energies, 2 runs (66 atoms, 16 k-points): 14 s (bands at 53 k-points) and 25 s (bands at 68 k-points) on 16 vCPUs.", "r²SCAN+SOC single point with band energies (66 atoms, 16 k-points, with a search for the band edges over many further k-points): 28 s on 16 vCPUs (Intel Xeon).", "Together these used 29 vCPU-minutes."]}}